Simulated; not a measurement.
{"formula": "EuBiW2O9", "space_group": "Pnma", "property": "magnetic ground state among collinear orders", "method": {"name": "r²SCAN", "program": "dft", "known_error": "On compounds whose moments are Eu's in our tests, it told rightly whether a magnet has a net moment or is an antiferromagnet in 40 of 65, gave a net moment to 25 of the 51 antiferromagnets, and gave moments to all 6 that have no magnetic order. Its competing phases and elements may have used any of our builds. Put on one zero, their energies agreed within 0.13 meV per atom in nine of ten, but about one magnetic run in fifty ended in another state."}, "notes": ["The moments are spins alone, and a site's is that within a sphere whose radius is about 0.4 of its atom's shortest bond.", "The values with spin–orbit coupling rest on a further run, with no atom moved and the spins started along c. All the others leave it out.", "r²SCAN puts Eu's filled 4f levels too high, which narrows the gap of a compound of divalent Eu or closes it, and its volume can be 5% too small. It also binds trivalent Eu too weakly, by about 0.6 eV for each Eu atom beyond its usual error, in our test against measurement.", "Beside the open 4f shell of trivalent Ce, Eu or Yb, the gap in r²SCAN usually opens at the 4f levels, and was 4 to 8 times too narrow in our tests on five oxides."], "caution": "Some of these results are doubtful; see the notes after them.", "values": {"magnetic_order": "ferromagnetic", "kind_of_order_is_decided_in_this_method": false, "net_moment_μB_per_formula_unit": 6.0, "magnetisation_T": 0.38, "site_moments_μB": {"Eu": 5.93}, "with_spin_orbit": {"sizes_of_spin_moments_μB": {"Eu": 5.9}, "net_spin_moment_μB_per_formula_unit": 5.97}, "without_it_on_the_same_k_points": {"sizes_of_spin_moments_μB": {"Eu": 5.93}, "net_spin_moment_μB_per_formula_unit": 6.0}, "list_of_orders": [{"order": "parallel spins", "energy_meV_per_magnetic_atom": 0}, {"order": "spins opposed in none of the Eu–Eu pairs at 3.99 Å, none at 5.66 Å, none at 6.39 Å and all at 11.34 Å", "energy_meV_per_magnetic_atom": 0.0}, {"order": "spins opposed in none of the Eu–Eu pairs at 3.99 Å, none at 5.66 Å, half at 6.39 Å and half at 11.34 Å", "energy_meV_per_magnetic_atom": 0.1}, {"order": "spins opposed in none of the Eu–Eu pairs at 3.99 Å, none at 5.66 Å, all at 6.39 Å and none at 11.34 Å", "energy_meV_per_magnetic_atom": 0.1}, {"order": "spins opposed in all of the Eu–Eu pairs at 3.99 Å, all at 5.66 Å, half at 6.39 Å and half at 11.34 Å", "energy_meV_per_magnetic_atom": 0.4}]}, "structure": {"cell": {"a": 32.385, "b": 5.664, "c": 3.994}, "sites": [["Eu", "4c", 0.1671, 0.25, 0.2326], ["Bi", "4c", 0.0274, 0.25, 0.8008], ["W", "4c", 0.2942, 0.25, 0.2965], ["W", "4c", 0.4217, 0.25, 0.7946], ["O", "4c", 0.2404, 0.25, 0.2243], ["O", "4c", 0.298, 0.25, 0.7424], ["O", "4c", 0.4275, 0.25, 0.2406], ["O", "8d", 0.0284, 0.5225, 0.234], ["O", "8d", 0.1117, 0.5036, 0.2334], ["O", "8d", 0.1784, 0.0243, 0.729]], "relaxed_in": "r²SCAN", "starting_structure": "a measured one from the Crystallography Open Database"}, "ground_state": {"method": "r²SCAN", "program": "dft", "energy_above_hull_meV_per_atom": 0}, "notes_on_the_results": {"notes": ["By their coarse meshes of k-points, the list's energies can be several meV off.", "The lowest orders that were compared lie within 1 meV per magnetic atom of each other, so in this method the crystal would order only below about 10 K, if at all, unless other pairs of spins couple more strongly.", "Its Eu has a moment of about 6 μB, which marks it as trivalent, or nearly so. The real trivalent ion has no moment in its ground state, since its orbital moment, which is left out here, cancels its spin. r²SCAN also puts its one empty majority-spin 4f level at or just above the Fermi level, which closes any real gap or makes it far too narrow.", "The magnetic order is undecided, since the lowest states are too close to rank with confidence. One of them has opposed spins and no net moment, and the values are for another.", "This is the lowest state found from ten collinear starts. The list's distances and energies, per Eu, are from rougher runs with fewer k-points, on the structure relaxed from parallel spins. With the full k-points, and relaxed only where that promised a gain, the best other state lies within 0.1 meV per Eu of it. The list leaves out further states, from +0.1 up.", "The ground state's band edges weren't searched for again with spin–orbit coupling, so its gap with that may be too wide."]}}